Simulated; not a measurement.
{"formula": "Hg3CdS4", "space_group": "Pmn2_1", "property": "point defect", "of": {"defect": "S vacancy", "site": ["S", "2a", 0, 0.8332, 0.1262]}, "method": {"name": "HSE06 supercell at one k-point, with the atoms held where r²SCAN+rVV10 left them after a search in PBEsol, and corrected for its size", "program": "VASP 6.6.1, with our DFT code for the band gap and the permittivities, and pydefect 0.10.1 for the correction", "known_error": "Seven anion vacancies' levels were 0.5 eV from measured ones on average."}, "notes": ["A shallow level's depth isn't the hybrid's own, since the model takes its mass and permittivity from the study in r²SCAN."], "caution": "Some of these results are doubtful; see the notes after them.", "values": {"host_band_gap_eV": 0.89, "stable_charges": [2, 1, 0], "further_charges_may_be_stable": true, "transition_levels": [{"charges": "+2/+1", "above_valence_band_eV": 0.87, "below_conduction_band_eV": 0.02, "kind": "shallow donor"}, {"charges": "+1/0", "above_valence_band_eV": 0.89, "below_conduction_band_eV": 0.0, "kind": "shallow donor"}]}, "structure": {"cell": {"a": 8.323, "b": 7.209, "c": 6.791}, "sites": [["Hg", "2a", 0, 0.1672, 0], ["Hg", "4b", 0.2497, 0.3333, 0.4999], ["Cd", "2a", 0, 0.8327, 0.4997], ["S", "2a", 0, 0.1641, 0.6231], ["S", "2a", 0, 0.8332, 0.1262], ["S", "4b", 0.2486, 0.6673, 0.6229]], "relaxed_in": "r²SCAN+rVV10", "starting_structure": "a calculated one from the Alexandria database"}, "ground_state": {"method": "r²SCAN+rVV10", "program": "our DFT code", "energy_above_hull_meV_per_atom": 36, "magnetic_order": "none"}, "notes_on_the_results": {"notes": ["Charges from +2 to 0 were calculated, in a supercell of 48 atoms whose images lie 9.9 Å apart. There, at one mean-value k-point, away from Γ, VASP relaxed nine defect structures with PBEsol, and then, with r²SCAN+rVV10, the best at each charge that the defect held. A relaxation stops, often at its first step in the second functional, once it is predicted to gain under 4 meV more in the first or 8 meV in the second, and that gain is counted. One that runs out of steps may have up to 50 meV left. The size correction (after Kumagai and Oba) uses a static permittivity of 15.6 to 16.8 by axis, from our DFT code's perturbation theory with r²SCAN. That functional gives this crystal a direct gap of only 0.31 eV, so the permittivity is a rough one, from a coarse k-mesh that avoids the points of high symmetry. Of three sites it is on the one that is lowest at a charge of +2, by 0.01 and 0.03 eV in PBEsol. Its other charges were started only there, and on another site its levels may differ.", "VASP then ran HSE06 on two of the defect's structures and on the perfect cell, with the atoms held. Those are the states that were stable in r²SCAN or might become so, and the hybrid hasn't tested any other charge. The valence-band top is the perfect cell's highest level, moved by r²SCAN's step from its k-point to the true top, and the gap of 0.9 eV is HSE06's by our DFT code. These values leave out spin–orbit coupling, which narrows the ground state's gap by 0.04 eV.", "As the Fermi level rises through the gap, the defect's charge goes from +2 to +1, then 0. (+2/+1) is shallow: no deeper state of its electron was found, and a hydrogen-like model with a calculated band mass of 0.076 free-electron masses binds it by roughly 0.016 eV. (+1/0) is shallow: no deeper state of its electron was found, and a hydrogen-like model with a calculated band mass of 0.076 free-electron masses binds it by under 0.01 eV. No negative state was found to be stable in the gap.", "Counting from the valence-band top, the study from r²SCAN+rVV10's energies, in the same gap, has (+2/0) at 0.60 eV.", "At a charge of +2, its nearest Cd (at first 2.54 Å away) moves about 0.65 Å outwards, and its 3 nearest Hg (at first 2.55 Å away) move about 0.6 Å outwards.", "No run was made at a negative charge, since the search stops where PBEsol shows no level of the defect's own for more electrons, so such a state isn't ruled out.", "With so narrow a gap in r²SCAN the bands are far from parabolic, so the band mass is rough, and so is a shallow level's depth.", "Another form of this crystal is 1 meV per atom lower, so this one may be unstable to a distortion that this supercell can't hold.", "The remaining notes are on the crystal's structure and ground state.", "In r²SCAN+rVV10, a gap as narrow as this crystal's is often half the real one, or less."]}, "run_times": {"this_property": ["Our DFT code, r²SCAN single point, 2 runs (16 atoms): 17 s (24 k-points) and 50 s (96 k-points) on 4 vCPUs (AMD EPYC).", "Our DFT code, r²SCAN single point with band energies (16 atoms, 72 k-points, bands at 93 k-points): 28 s on 16 vCPUs (AMD EPYC).", "Our DFT code, r²SCAN single point with band energies (16 atoms, 72 k-points, bands at 4 k-points): 35 s on 4 vCPUs (AMD EPYC).", "Our DFT code, HSE06 single point (16 atoms, 54 k-points): 2.0 min on 32 vCPUs (AMD EPYC).", "Our DFT code, r²SCAN single point with band energies (16 atoms, 54 k-points, bands at 4 k-points): 30 s on 4 vCPUs (AMD EPYC).", "Our DFT code, r²SCAN DFPT permittivity and Born charges with their ground state (16 atoms, 24 k-points): 4.3 min on 16 vCPUs (AMD EPYC).", "Our DFT code, r²SCAN DFPT Γ-point phonons with their ground state (16 atoms, 24 k-points): 37 min on 16 vCPUs (AMD EPYC).", "pydefect, finite-size charge corrections, 8 runs: 2 to 3 s each on 4 vCPUs (AMD EPYC), summing to 18 s.", "Its runs, timed or not, include those on the perfect crystal, and the semilocal search for the defect's structures."]}}